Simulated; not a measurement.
{"formula": "Zr3Ru5Si2", "space_group": "P4/mbm", "property": "plasma frequency and Fermi velocity", "method": {"name": "r²SCAN", "program": "The DFT code and BoltzTraP2 26.3.1", "known_error": "In our tests on 28 metals, its plasma frequencies missed the measured ones by 13% in the median and were mostly too high, most of all in the magnets Fe and FeSn, at 1.7 and 2.6 times the measured."}, "notes": ["BoltzTraP2 interpolated the bands from 462 irreducible k-points. The sums over the Fermi surface are at 300 K, without spin–orbit coupling. The plasma frequency is Drude's, unscreened. All electrons are taken to have one mean free path λ, which isn't calculated. Correlations that make electrons heavier are left out."], "values": {"plasma_frequency_eV": 1.67, "rms_fermi_velocity_1e5_m_per_s": 3.23, "resistivity_times_mean_free_path_1e-16_ohm_m2": 60.1, "lowest_plasma_frequency_eV": 1.34, "highest_plasma_frequency_eV": 2.2, "resistivity_times_mean_free_path_along_best_axis_1e-16_ohm_m2": 35.3, "resistivity_times_mean_free_path_along_worst_axis_1e-16_ohm_m2": 92.6}, "structure": {"cell": {"a": 9.818, "c": 3.276}, "sites": [["Zr", "2a", 0, 0, 0], ["Zr", "4g", 0.1733, 0.6733, 0], ["Ru", "2c", 0, 0.5, 0.5], ["Ru", "8j", 0.07, 0.2131, 0.5], ["Si", "4g", 0.3748, 0.8748, 0]], "relaxed_in": "r²SCAN", "starting_structure": "a calculated one from the Alexandria database"}, "ground_state": {"method": "r²SCAN", "program": "dft", "energy_above_hull_meV_per_atom": 0, "magnetic_order": "none"}, "notes_on_the_results": {"notes": ["The plasma frequency is 1.34 eV in the ab plane and 2.20 along c, with a root mean square of 1.67. On their own k-mesh, these sums have 0.16 states per eV and atom at the Fermi level.", "The resistivity times λ is 92.6 × 10⁻¹⁶ Ω m² in the ab plane and 35.3 along c, with a harmonic mean of 60.1."]}, "run_times": {"this_property": ["r²SCAN single point with band energies, 7 runs (20 atoms, 144 k-points): from 12 s (bands at 36 k-points) to 40 s (bands at 320 k-points) on 16 vCPUs, summing to 3.0 min.", "BoltzTraP2, band interpolation and Boltzmann transport, 4 runs (20 atoms): from 3 s (11 bands, 36 irreducible k-points) to 4 s (14 bands, 462 irreducible k-points) on 4 vCPUs (AMD EPYC), summing to 13 s.", "Together these used 49 vCPU-minutes."]}}